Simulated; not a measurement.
{"formula": "LiSrAmTeO6", "space_group": "Pc", "property": "refractive index and optical absorption", "method": {"name": "r²SCAN by independent particles, moved to HSE06's gap, without excitons, local fields, phonons or spin–orbit coupling", "program": "dft", "known_error": "We have no test on magnets, and in our tests on 54 other crystals with direct gaps over 1.2 eV, it missed the refractive index measured below the gap by 3% on average."}, "notes": ["Spin–orbit coupling, which is left out, splits a partly filled f shell, and may change the gap and this spectrum markedly.", "The onsets share the error of HSE06's gap. We have no test on such magnets, and in our tests on four magnetic dioxides of actinides HSE06 missed the measured gap by 0.3 eV on average.", "Coordinates of k are in the reciprocal axes of the conventional cell.", "The remaining notes are on the crystal's structure and ground state.", "Nearly all the compounds of Am from which the hull is built are copies of like elements' compounds, so a missing competing phase is likelier than usual.", "A partly filled 5f shell has several states in r²SCAN, and a calculation can end in one that is up to 0.1 eV per atom above the lowest, with another gap and another ranking of the magnetic orders. In our tests against measurement, r²SCAN bound trivalent americium too weakly, by about 0.8 eV for each Am atom, and tetravalent by 0.4. So it can make americium divalent where it really isn't.", "The ground state's moments on americium are the spins alone, without the orbital moments that spin–orbit coupling brings. In trivalent americium, the usual kind, the orbital moment cancels the spin, so americium may really have no moment.", "r²SCAN puts the filled 5f levels of americium too high and the empty ones too low, so the real gap may be much wider than r²SCAN's, as it was by 1.5 to 2 eV in our tests of three dioxides.", "The ground state's two gaps alone don't show whether spin–orbit coupling has inverted the bands.", "With spin–orbit coupling a gap in r²SCAN is usually too narrow, unless the bands are inverted, so it needn't be nearer the real one than the gap without.", "r²SCAN can choose the wrong magnetic order, or give one to a crystal that really has none."], "caution": "Some of these results are doubtful; see the notes after them.", "structure": {"cell": {"a": 5.57, "b": 5.661, "c": 9.633, "beta": 125.04}, "sites": [["Li", "2a", 0, 0.2424, 0], ["Sr", "2a", 0.2446, 0.2176, 0.7507], ["Am", "2a", 0.7561, 0.2983, 0.2538], ["Te", "2a", 0.4996, 0.2455, 0.5], ["O", "2a", 0.1714, 0.0642, 0.4582], ["O", "2a", 0.2713, 0.4777, 0.9677], ["O", "2a", 0.3455, 0.23, 0.2619], ["O", "2a", 0.6827, 0.2737, 0.7394], ["O", "2a", 0.7196, 0.0413, 0.0424], ["O", "2a", 0.8047, 0.4422, 0.5251]], "relaxed_in": "r²SCAN", "starting_structure": "a guess, made by putting other elements into another crystal's structure, with its cell estimated from like compounds, by learned potentials and a fit to DFT's volumes"}, "values": {"refractive_index_at_long_wavelengths": 1.9, "electronic_permittivity": 3.61, "refractive_index_at_589_nm": 1.94, "refractive_index_at_589_nm_by_polarisation": {"along b": 1.93, "along c": 1.94, "perpendicular to the bc plane": 1.95}, "birefringence_at_long_wavelengths": 0.014, "birefringence_at_589_nm": 0.018, "abbe_number": 25, "onset_of_direct_absorption_at_1_per_μm_eV": 3.32, "onset_above_band_gap_eV": 0.16, "onset_of_direct_absorption_at_10_per_μm_eV": 3.41, "direct_absorption_at_589_nm_per_μm": 0, "efficiency_of_an_ideal_solar_cell_0.5_μm_thick_by_direct_absorption_percent": 1.8}, "ground_state": {"method": "r²SCAN", "program": "dft", "energy_above_hull_meV_per_atom": 19, "magnetic_order": "ferromagnetic"}, "notes_on_the_results": {"notes": ["Every transition is moved up by 2.64 eV, which makes the least direct gap 3.30 eV, as in HSE06. The band gap in HSE06 is 3.17 eV, and without phonons nothing is absorbed between the two.", "The transition across r²SCAN's least direct gap, at a point near k = (0, 0.38, 0), is forbidden or nearly so: its Kane energy 2|p|²/m is under 0.01 eV. No transition at that point up to 3.0 eV higher has a mean Kane energy of 1 eV.", "The polarisations' onsets lie close together: their spread, from where one reaches 1 per μm to where all do, is 0.08 eV.", "Up to 10 eV, the mean ε₂, smoothed by 0.1 eV, has peaks of 2.0 at 3.5 eV, 0.51 at 5.6 eV, 0.52 at 6.2 eV and 3.1 at 8.6 eV.", "Sunlight (AM1.5G) offers 1.2 mA/cm² above the band gap of 3.17 eV, of which a film 500 nm thick on a mirror, with no reflection at its front, absorbs 0.7 by direct transitions. With only the radiative loss of a perfect absorber with that gap, a film's efficiency would be 1.8%. That is as uncertain as the absorption near the edge.", "The shift exceeds the gap that it corrects, so the strength of the absorption near the edge is uncertain. Where that absorption is strong, the index is uncertain too, even at long wavelengths. In a magnet one shift for all transitions is crude, and those within an ion's own shell, which colour many such crystals, are missing. With Am, spin–orbit coupling could lower the edge by anything from almost nothing to about 1.2 eV, and no value from this spectrum is corrected for that. If p, d or f levels of Am and Te form a band edge, spin–orbit coupling mixes them, which can brighten a weak or forbidden transition, though not one that parity forbids. r²SCAN misplaces the f levels of Am, so the transitions from or to them are unreliable."]}, "run_times": {"this_property": ["HSE06 single point with band energies, 2 runs (20 atoms, 36 k-points, bands at 8 k-points, spin-polarised): 8.9 to 11 min each on 16 vCPUs (Intel Xeon).", "PBEsol+U single point, 2 runs (20 atoms, 12 k-points, spin-polarised): 31 to 43 s each on 4 vCPUs (Intel Xeon).", "PBEsol+U search for the lowest filling of the orbitals (20 atoms, 12 k-points, spin-polarised, light settings): 2.2 min on 4 vCPUs (Intel Xeon).", "r²SCAN single point with independent-particle optics, 2 runs (20 atoms, 192 k-points, spin-polarised): 3.7 min (1 k-point for the optics, 60 empty bands) and 17 min (90 empty bands, k·p interpolation between the k-points) on 16 vCPUs (Intel Xeon).", "Together these used 11 vCPU-hours."]}}